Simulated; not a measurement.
{"step": "CH3NHCHCH* → CH3NCHCH* + H*", "face": "CoSi(100)", "about": "Part of a network of reactions for the thermal atomic layer deposition of CoSi on itself. The slab was cut from the crystal at rev-vdW-DF2's lattice (a = 4.419 Å), and is 7.5 Å thick, with its lowest 50% of atoms held and Co and Si outermost. In rev-vdW-DF2 it had the lowest surface energy, by only 1 to 3%, of 29 endings of 6 low-index faces that aren't polar, each in its smallest cell, at chemical potentials midway between those of the film's equilibria with its two neighbouring solids. In rev-vdW-DF2's tests of this slab with Cl, CO and an adatom, a finer k-mesh than the energies' moved an energy of adsorption by up to 0.008 eV (0.5%), a wider cell (where the site was the same) by 0.005 eV (0.3%), and more held layers by 0.01 eV (0.7%), where the percentages are of those energies' mean size. The clean slab has no moment in rev-vdW-DF2, but r²SCAN+rVV10 has a magnetic state that is 20 meV an atom lower, which isn't used.", "method": "Plane-wave PAW DFT in our DFT code. rev-vdW-DF2 made the structures and vibrations, from starts that learned potentials proposed, and r²SCAN+rVV10, optB88-vdW and RPBE are single points on those structures. optB88-vdW is close kin to rev-vdW-DF2, so their agreement shows little, and RPBE has no dispersion, so it binds large fragments too weakly. A star marks what is adsorbed. Each fragment is alone in its cell on a clean face, where a film that grows is crowded and rough. Energies are electronic, with no zero-point energy unless they say so. The slab is Co48Si48, with its lowest 48 atoms held, in a cell of 1.17 nm² by 25 Å, with a dipole correction. Its k-mesh is 2×2 shifted for structures and 3×3 for energies, which are extrapolated from a Gaussian smearing of 0.2 eV. Each energy had a search for lower electronic states. rev-vdW-DF2's also tested for a magnet, and the other methods have spin only where it found one. Wavenumbers are with the slab held still, so by the reduced mass the stretch of a bond to one of its atoms is too low, by up to about half where that atom is much the lighter. Reactants and products are each at their lowest found, and apart, from runs that aren't among those timed here. Atoms count as bonded within 1.22 times the sum of their covalent radii plus 0.1 Å, and hollows of different stacking aren't told apart.", "search": "The learned potential PET-MAD began 18 scans and 40 guesses with the bonds half made, and refined the lowest, which it also tried at 24 other places. Another learned potential climbed from 32 copies of the lowest tops. DFT tried 3 of the lowest paths, and a lower one may exist. Moves between sites and conformers are taken to be faster than the step. One calculator jumped between all these structures, which is the likely cause of any warning on its trajectory's energy.", "known_errors": ["Against 15 barriers of small molecules on Ru, Rh, Ir and NiAl, derived from measurements (three are those of functionals that match molecular beams, one of them RPBE), the mean absolute error was 0.41 eV (46% of the mean size) in rev-vdW-DF2, 0.50 (55%) in r²SCAN+rVV10, 0.35 (39%) in optB88-vdW and 0.16 (18%) in RPBE. On average rev-vdW-DF2 put the 7 from the gas 0.56 eV (77%) too low, the 5 splittings on the surface 0.29 eV (31%) too low and the 3 recombinations 0.28 eV (22%) too high. In rev-vdW-DF2, 29 differences between them of over 0.2 eV (0.87 on average) were 58% off, and 86% had the right sign. So rev-vdW-DF2 missed our pass mark (0.2 eV and 25%, with differences under 50% off and 85% right in sign). RPBE met it. Trends between faces are barely tested. No measured case had a halogen, a precursor or a large ligand, or was on Mo or a silicide.", "A random 162 steps were searched again on PET-MAD alone, about three times as hard and from another seed. In rev-vdW-DF2 its top was over 0.1 eV lower (about 14% of a typical barrier) in 24, and that much higher in 11. Only 10 of the lower ones were converged saddles that lead to the products, and those were at most 0.5 eV lower.", "As a test of the program alone, VASP made r²SCAN+rVV10 single points on the same structures for 1099 steps of smaller fragments without spin. Its barriers differed from our DFT code's by a mean 0.004 eV (0.6% of their mean size), and by at most 0.03."], "outcome": "The top is a saddle that was converged on DFT's forces, with a negative curvature along its mode. DFT relaxations from its two sides gave the structures before and after it. Those could stop at 0.05 eV/Å, so either may be a shelf and no true minimum.", "top_above_the_reactants_eV": {"rev-vdW-DF2": 0.78, "r²SCAN+rVV10": 0.74, "optB88-vdW": 0.8, "RPBE": 0.95, "range": "0.21 eV, 26% of their mean size (0.06 eV without RPBE)"}, "reaction_energy_eV": {"rev-vdW-DF2": -0.02, "r²SCAN+rVV10": -0.02, "optB88-vdW": -0.02, "RPBE": 0.16, "range": "0.18 eV, of values near zero (0.00 eV without RPBE)", "signs": "too near zero to tell"}, "rates": {"about": "By transition-state theory, at kT/h over the highest in free energy of the top and the two sides, with no tunnelling, diffusion or count of equivalent paths. Where two fragments meet, a constant is per site, and is to be multiplied by both coverages. The adsorbate's atoms vibrate harmonically on a rigid slab, with imaginary modes and those under 50 cm⁻¹ raised to that, which understates the entropy of what is loosely bound.", "°C": [200, 300, 400], "forward": {"rev-vdW-DF2_zero_point_change_to_the_top_eV": -0.17, "rev-vdW-DF2_prefactor_over_the_top_at_300_°C_per_s": "2.2e+12", "log10_rate_constant_per_s": {"rev-vdW-DF2": [5.8, 7.0, 7.8], "r²SCAN+rVV10": [6.2, 7.3, 8.1], "optB88-vdW": [5.6, 6.8, 7.7], "RPBE": [4.0, 5.5, 6.6], "range": [2.2, 1.8, 1.5], "range_without_RPBE": [0.6, 0.5, 0.4]}}, "backward": {"rev-vdW-DF2_zero_point_change_to_the_top_eV": -0.02, "rev-vdW-DF2_prefactor_over_the_top_at_300_°C_per_s": "1.5e+13", "log10_rate_constant_per_s": {"rev-vdW-DF2": [4.9, 6.4, 7.4], "r²SCAN+rVV10": [5.2, 6.7, 7.7], "optB88-vdW": [4.6, 6.2, 7.3], "RPBE": [5.0, 6.5, 7.5], "range": [0.6, 0.5, 0.4], "range_without_RPBE": [0.6, 0.5, 0.4]}}}, "in_rev-vdW-DF2": {"apart": {"CH3NHCHCH*": "C to 1 Co and 1 Si; C to 1 Co", "CH3NCHCH*": "C to 1 Co and 1 Si; N to 1 Co", "H*": "H to 1 Co and 1 Si"}, "along_the_path": {"before": {"eV_against_the_top_on_the_structures_mesh": -0.7, "parting_N5–H6_Å": 1.03, "bonded": "C to 1 Si; N to 1 Co"}, "top": {"eV_against_the_top_on_the_structures_mesh": 0.0, "parting_N5–H6_Å": 1.47, "bonded": "C to 1 Si; N to 1 Co; H to 1 Co"}, "after": {"eV_against_the_top_on_the_structures_mesh": -0.61, "parting_N5–H6_Å": 2.38, "bonded": "C to 1 Co and 1 Si; N to 1 Co; H to 1 Co and 1 Si"}}, "at_the_top": {"bonds_to_the_slab_Å": {"C1–Si(s)": [1.84], "N5–Co(s)": [1.96], "H6–Co(s)": [1.56]}, "own_bonds_Å": {"C1–C3": 1.37, "C3–N5": 1.36, "N5–C7": 1.46}, "bader_charge_e": -0.88, "bader_charges_e": {"C1": -0.75, "C3": 0.42, "N5": -1.04, "C7": 0.33}, "work_function_eV": {"clean": 4.79, "with_it": 4.25}, "d_band_centre_of_the_bonded_atoms_when_clean_eV": -1.05, "largest_move_of_a_slab_atom_Å": 0.16, "wavenumbers_cm-1": "1088i 82 104 145 169 249 293 426 429 561 628 694 710 879 954 1083 1101 1114 1261 1305 1393 1416 1445 1469 1690 2894 2960 2999 3005 3092", "structure_Å": "C1 0.00 0.00 1.93; H2 -0.91 0.22 2.49; C3 1.17 -0.22 2.61; H4 1.25 -0.09 3.70; N5 2.32 -0.64 1.99; H6 2.30 -1.95 1.34; C7 3.56 -0.59 2.75; H8 3.36 -0.64 3.83; H9 4.22 -1.42 2.46; H10 4.11 0.35 2.53; Si(s) 0.15 -0.04 0.09; Co(s) 2.35 -1.04 0.08"}}, "run_times": ["a search for a fragment's poses with the learned potential PET-MAD (106 atoms): 789 s on 16 vCPUs (Intel Xeon).", "a search for a step's saddles with the learned potential PET-MAD (106 atoms): 828 s on 16 vCPUs (AMD EPYC).", "rev-vdW-DF2 search for a saddle and its ends in our DFT code, with the learned potential PET-MAD choosing the steps (106 atoms): 1,191 s on 16 vCPUs (AMD EPYC).", "rev-vdW-DF2 relaxation of a slab in our DFT code (96 atoms): 26 s on 16 vCPUs (AMD EPYC).", "rev-vdW-DF2 single point on a slab in our DFT code, with a search for lower electronic states, 3 runs (96 to 106 atoms): 18 to 771 s each on 16 vCPUs (AMD EPYC).", "r²SCAN+rVV10 single point on a slab in our DFT code, with a search for lower electronic states, 2 runs (96 to 106 atoms): 173 to 232 s each on 16 vCPUs (AMD EPYC).", "optB88-vdW single point on a slab in our DFT code, with a search for lower electronic states, 2 runs (96 to 106 atoms): 42 to 93 s each on 16 vCPUs (AMD EPYC).", "RPBE single point on a slab in our DFT code, with a search for lower electronic states, 2 runs (96 to 106 atoms): 36 to 78 s each on 16 vCPUs (AMD EPYC).", "searches for saddles and their ends with a learned potential, and not DFT (106 atoms): 27 s on one shared H100.", "rev-vdW-DF2 force constants of an adsorbate by finite differences in our DFT code, 2 runs (106 atoms): 639 to 735 s each on 16 vCPUs (AMD EPYC)."]}